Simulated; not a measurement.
{"formula": "PuFeGeH2", "space_group": "Cmcm", "property": "band gap", "method": {"name": "HSE06, without phonons or spin–orbit coupling", "program": "dft", "known_error": "In our tests HSE06 closed several narrow gaps, of up to 0.3 eV, and an optical one of 0.75 eV. A zero can also be false where the real crystal has a lower symmetry."}, "notes": ["The run keeps the crystal's symmetry, so it could miss a gap that needs orbitals or charges to order.", "The remaining notes are on the crystal's structure and ground state.", "A partly filled 5f shell has several states in r²SCAN, and a calculation can end in one that is up to 0.1 eV per atom above the lowest, with another gap and another ranking of the magnetic orders. In our tests, r²SCAN's volumes for metals with moments on plutonium ran from 6% too small to 10% too large.", "The ground state's moments on plutonium are the spins alone, without the orbital moments that spin–orbit coupling brings. The real moments on plutonium, and their order, may be quite different, and in many such metals they vanish.", "DFT can miss strong correlation in the 5f bands of plutonium, so the real states at the Fermi level may be quite different.", "r²SCAN can give a metal moments that are too large, or that the real one lacks, and can choose the wrong order."], "caution": "The crystal's structure or ground state is in some doubt; see the notes after the results.", "values": {"band_gap_eV": 0.0}, "structure": {"cell": {"a": 3.869, "b": 10.759, "c": 5.796}, "sites": [["Pu", "4c", 0, 0.2949, 0.25], ["Fe", "4a", 0, 0, 0], ["Ge", "4c", 0, 0.5736, 0.25], ["H", "8f", 0, 0.1645, 0.5573]], "relaxed_in": "r²SCAN", "starting_structure": "a calculated one from the Alexandria database"}, "ground_state": {"method": "r²SCAN", "program": "dft", "energy_above_hull_meV_per_atom": 44, "band_gap_eV": 0.0, "band_gap_with_spin_orbit_eV": 0.0, "magnetic_order": "antiferromagnetic"}, "notes_on_the_results": {"notes": ["The remaining notes are on the crystal's structure and ground state.", "In its magnetic order, a distortion strains the crystal by up to 1.0% and shifts atoms by up to 0.03 Å, which is averaged out in the structure that is given.", "Spin–orbit coupling takes the ground state's density of states at the Fermi level from 0.48 to 0.64 per eV per atom. So large a change may come from a sharp peak, and is then unreliable."]}, "run_times": {"this_property": ["HSE06 single point with band energies, with its SCF unconverged (20 atoms, 80 k-points, bands at 8 k-points, spin-polarised): 6.7 min on 16 vCPUs (Intel Xeon).", "HSE06 single point with band energies, 3 runs (20 atoms, 80 k-points, bands at 8 k-points, spin-polarised): 26 to 59 min each on 16 vCPUs (Intel Xeon), summing to 2.0 h.", "PBEsol+U single point, 3 runs (20 atoms, 12 k-points, spin-polarised): 27 to 52 s each on 4 vCPUs (Intel Xeon), summing to 2.0 min.", "PBEsol+U search for the lowest filling of the orbitals (20 atoms, 12 k-points, spin-polarised, light settings): 4.1 min on 4 vCPUs (Intel Xeon).", "Together these used 35 vCPU-hours."]}}